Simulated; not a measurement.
{"formula": "HoCoSi", "space_group": "Pnma", "property": "magnetic moments under pressure", "method": {"name": "r²SCAN, from cells of slightly less and more volume with the shape and atoms relaxed, at 0 K", "program": "our DFT code", "known_error": "In our tests of r²SCAN on three strongly magnetic metals, the net moment's fall with pressure was within 12% of the measured one in two of them, but three times too small in YFe₂, and in 29 crystals whose d ln m/d ln V was 1 or more, another meta-GGA found no magnetic order in half, and typically differed by a factor of two in the rest; none of those tests used our PAW files with 4f in the core."}, "notes": ["The remaining notes are on the crystal's structure and ground state.", "A real form can lie above another if it is made at high pressure or temperature. DFT can also misrank two forms, as r²SCAN puts rutile above anatase, and hcp Co above bcc.", "Ho is calculated as trivalent, with its 4f electrons held in the core, so their moment and levels are left out. Its PAW file is pslibrary's, regenerated with an added f projector that was set by agreement with VASP.", "r²SCAN puts the magnetic metals Cr, Fe and Co too low in energy beside many of their compounds, so one that has been made can seem unstable, most of all where that element is among its competing phases.", "r²SCAN can give a metal moments that are too large, or that the real one lacks, and can choose the wrong order."], "caution": "The crystal's structure or ground state is in some doubt; see the notes after the results.", "structure": {"cell": {"a": 6.864, "b": 4.19, "c": 6.825}, "sites": [["Ho", "4c", 0.021, 0.25, 0.1912], ["Co", "4c", 0.3491, 0.25, 0.9317], ["Si", "4c", 0.1943, 0.25, 0.6054]], "relaxed_in": "r²SCAN", "starting_structure": "a calculated one from the Materials Project"}, "values": {"log_moment_slope_with_log_volume": 4.08, "hydrostatic_bulk_modulus_GPa": 99.4}, "ground_state": {"method": "r²SCAN", "program": "our DFT code", "energy_above_hull_meV_per_atom": 34, "magnetic_order_without_4f_moments": "antiferromagnetic"}, "notes_on_the_results": {"notes": ["With 2% less and more volume (steps of 0.02 in ln V), and the shape and atoms relaxed, in the same magnetic order, the pressure changes by +2.02 and −1.96 GPa, which is a bulk modulus of 99.4 GPa. Each 1% of volume changes a by 0.18%, b by 0.22% and c by 0.60%.", "The integral of the spin density's size, which is 0.42 μB per atom, changes by −8.70% when squeezed and by +7.64% when stretched, so d ln m/d ln V is 4.08.", "The remaining notes are on the crystal's structure and ground state.", "The crystal lies 34 meV per atom above another structure of this formula, one built by analogy with a form of HoFeSi, in space group P4/nmm."]}, "run_times": {"this_property": ["Our DFT code, r²SCAN relaxation in a fixed cell, 8 runs (12 atoms, 450 k-points, spin-polarised): from 49 s (2 steps) to 92 s (4 steps) on 16 vCPUs (AMD EPYC), summing to 9.2 min."]}}